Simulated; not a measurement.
{"formula": "Ti3W3B4", "space_group": "Amm2", "property": "relaxed structure and formation energy", "method": {"name": "r²SCAN", "program": "our DFT code", "known_error": "On alloys and other crystals with few anions or none in our tests, it missed measured formation enthalpies by 0.05 eV per atom and volumes by 1.5% on average. Its competing phases and elements may have used any of our builds. Put on one zero, their energies agreed within 0.13 meV per atom in nine of ten, but about one magnetic run in fifty ended in another state."}, "notes": ["A learned potential took the relaxation's first steps, and DFT finished it. No distortion of lower symmetry was looked for, except any that an order of spins or orbitals brings, so the crystal may be unstable against one.", "The values with spin–orbit coupling rest on a further run, with no atom moved. All the others leave it out. In our tests on six compounds, our DFT code and VASP differed by 0.01 eV per atom on average in the coupling's effect on the formation energy.", "The hull is built from a list of measured and predicted phases of these elements, in the same method. Most of those were relaxed by a learned potential and then loosely by DFT, which in a few left the potential's cell as it was.", "In our tests the cohesive energies of 22 transition metals missed by 0.4 eV per atom on average, and a compound carries its elements' errors in proportion.", "The states at the Fermi level are averaged over about 0.1 eV.", "A label such as Ti1 counts that element's sites, in the structure's order.", "The formation energy is relative to ω-Ti (lower in r²SCAN than its usual form), bcc W and α-rhombohedral B.", "Our list of phases has no other structure of this formula, so none was compared."], "structure": {"cell": {"a": 3.157, "b": 8.402, "c": 8.518}, "sites": [["Ti", "2a", 0, 0, 0], ["Ti", "4e", 0.5, 0.248, 0.0756], ["W", "2a", 0, 0, 0.647], ["W", "4d", 0, 0.1765, 0.3266], ["B", "2b", 0.5, 0, 0.2171], ["B", "2b", 0.5, 0, 0.437], ["B", "4e", 0.5, 0.1095, 0.824]], "relaxed_in": "r²SCAN", "before_relaxation": {"source": "a calculated one from the Alexandria database", "space_group": "Amm2", "cell": {"a": 3.173, "b": 8.44, "c": 8.549}, "sites": [["Ti", "2a", 0, 0, 0], ["Ti", "4e", 0.5, 0.2479, 0.0753], ["W", "2a", 0, 0, 0.6467], ["W", "4d", 0, 0.1768, 0.3262], ["B", "2b", 0.5, 0, 0.2169], ["B", "2b", 0.5, 0, 0.4365], ["B", "4e", 0.5, 0.1089, 0.8239]]}}, "values": {"formation_energy_eV_per_atom": -0.66, "energy_above_hull_meV_per_atom": 48, "cohesive_energy_eV_per_atom": 6.93, "band_gap_eV": 0.0, "states_at_fermi_level_per_eV_per_atom": 0.31, "unenhanced_sommerfeld_coefficient_mJ_per_K2_per_mol_of_atoms": 0.73, "density_g_per_cm3": 10.85, "volume_Å3_per_atom": 11.3, "magnetic_order": "none", "formation_energy_with_spin_orbit_eV_per_atom": -0.644, "band_gap_with_spin_orbit_eV": 0.0, "states_at_fermi_level_with_spin_orbit_per_eV_per_atom": 0.31, "dimensions_of_bonding": 3, "is_polar": true, "nearest_neighbours_Å": {"B–B": 1.84, "Ti–B": 2.36, "W–B": 2.36}, "neighbours": {"Ti1": "6 B (4 at 2.36 and 2 at 2.43 Å), 6 Ti (4 at 2.69 and 2 at 3.16 Å) and 5 W (1 at 3.01, 2 at 3.09 and 2 at 3.15 Å)", "Ti2": "4 B at 2.41 to 2.44 Å, 4 Ti (2 at 2.69 and 2 at 3.16 Å) and 6 W (2 at 2.71 and 4 at 2.72 Å)", "W1": "6 B (4 at 2.37 and 2 at 2.39 Å), 5 Ti (4 at 2.71 and 1 at 3.01 Å) and 6 W (2 at 3.11, 2 at 3.12 and 2 at 3.16 Å)", "W2": "6 B (4 at 2.36 and 2 at 2.39 Å), 6 Ti (4 at 2.72, 1 at 3.09 and 1 at 3.15 Å) and 5 W at 2.97 to 3.16 Å", "B1 and B3": "1 B at 1.84 to 1.87 Å, 4 W at 2.36 to 2.39 Å and 4 Ti at 2.36 to 2.44 Å", "B2": "1 B at 1.87 Å, 6 W (4 at 2.36 and 2 at 2.39 Å) and 2 Ti at 2.42 Å"}, "lowest_mixture_of_other_formulas": [{"formula": "TiB2", "space_group": "P6/mmm", "share_of_atoms": 0.45, "formation_energy_eV_per_atom": -1.115, "structure_is_from": "the Materials Project"}, {"formula": "TiW4", "space_group": "R-3m", "share_of_atoms": 0.375, "formation_energy_eV_per_atom": -0.085, "structure_is_from": "our own calculations"}, {"formula": "Ti3B4", "space_group": "Immm", "share_of_atoms": 0.175, "formation_energy_eV_per_atom": -0.993, "structure_is_from": "the Materials Project"}], "energy_above_that_mixture_meV_per_atom": 48}, "notes_on_the_results": {"notes": ["No lower state came from starting with parallel spins."]}, "run_times": {"relaxation_and_ground_state": ["The learned potential PET-MAD, first guess at the structure, which DFT may not use (10 atoms): 19 s on 4 vCPUs (Intel Xeon).", "Our DFT code, r²SCAN single point, 5 runs (10 atoms): from 10 s (288 k-points, light settings) to 23 s (800 k-points) on 4 vCPUs (AMD EPYC), summing to 84 s.", "Our DFT code, r²SCAN relaxation (10 atoms, 350 k-points, 6 steps): 17 s on 16 vCPUs (AMD EPYC).", "Our DFT code, r²SCAN single point with band energies (10 atoms, 400 k-points, bands at 322 k-points): 10 s on 16 vCPUs (AMD EPYC).", "Our DFT code, r²SCAN single point with density of states (10 atoms, 225 k-points, 1,800-point k-mesh for the density of states): 10 s on 16 vCPUs (AMD EPYC).", "Our DFT code, r²SCAN+SOC single point with density of states (10 atoms, 225 k-points, 1,800-point k-mesh for the density of states): 36 s on 16 vCPUs (AMD EPYC).", "Together these used 26 vCPU-minutes."]}}